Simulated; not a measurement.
{"film": "amorphous In–Ga–Zn oxide (In:Ga:Zn = 2:1:1)", "defect": "an oxygen vacancy", "method": "Plane-wave PAW DFT in VASP 6.6.1, with the potentials In_d, Ga_d_GW, Zn, O and H, at 450 eV, in a periodic amorphous cell of about 72 metal atoms, made self-consistent at the one k-point (¼, ¼, ¼). Each run begins with a rough one in PBEsol, which in a charged cell gives a BRMIX warning, as it starts from neutral atoms. Every run is a single point at a structure that r²SCAN relaxed in our DFT code, in a cell that a learned potential had quenched. A defect's structure is a minimum from a search about one site. It needn't be the lowest there, nor its charge the stable one. The cell has one defect for about 100 O, and a uniform background cancels any charge. Its O are matched to the perfect film's by the least movement, which also names any vacant site, and a distance from the defect is from the nearest of that site and its H. r²SCAN and LAK are meta-GGAs, and HSE06 is a screened hybrid. A quadrupole coupling, as NMR sees it, is C_Q = eQV_zz/h, where V_zz is the largest principal value in size of the electric field gradient at the nucleus, with the atoms at rest and no spin. η is that tensor's asymmetry, from 0 to 1, and near 1 the sign of C_Q means little. Q is 2.85783 for ²H, −25.58 for ¹⁷O, 772 for ¹¹⁵In, 107 for ⁷¹Ga and 122 for ⁶⁷Zn, in mb (Pyykkö, Mol. Phys. 116, 1328, 2018), the last good to 8%. The cores are frozen, so their polarisation is left out. The atoms described are any H, any hydroxyl's O, the nearest metal to any H on metal and, where electrons are trapped, the nearby metal or pair of metals whose spheres gain most s electrons in r²SCAN. Beside an H, those must also match the metals that hold the electrons in our DFT code. If that leaves no O or no metal, the most changed one is added, which is that within 4 Å whose 1s level the defect moves most, up or down. In, Ga and Zn count as bonded to O within 2.65, 2.35 and 2.5 Å, and to H within 2.45, 2.2 and 2.25, and H to O within 1.3.", "film's_making": "The film is modelled by 8 cubic, periodic and stoichiometric cells of 171 atoms, with no surface and no hydrogen of their own. A learned potential cooled each from a melt, at 10 K/ps from 1,900 to 700 K, at no pressure. r²SCAN relaxed the cells to zero pressure, though a cube keeps a shear stress of about 1 GPa, and aged them: it put a vacancy (neutral, and +2) or a proton at each O, or a hydride beside each metal atom, relaxed, undid that and relaxed again, and kept any form that was over 0.04 eV lower with no O–O or metal–metal bond. A wider search can still find lower ones. A sputtered or ALD film isn't made so, and its structure may differ.", "known_errors": "Against PySCF's r²SCAN with all electrons in 11 small molecules, the gradients at In, Ga and Zn were on average 10 to 12% too small with the usual potentials, and 2 to 4% with semicore ones, which free the next s and p shells. With either they were about 4% too small at O, and 3% too large at H. In four cells of amorphous InGaZnO₄, semicore potentials raised In's by 10%, Ga's by 9% and Zn's by 4%. No value here is corrected for that. In five defects' cells with the usual potentials, a cutoff of 600 eV or four k-points moved an element's in r²SCAN by under 1% on average. No larger cell was tried, and no second code has repeated a film.", "lab_check": "Against seven measured couplings of Zn, Ga and O in crystalline oxides and hydroxides, r²SCAN's median miss was 20%, which misses our bar of 15%, LAK's 20% and HSE06's 18%. r²SCAN's were 20 to 26% too small at three Ga, 43% at the one Zn, and up to 17% too large at three O. With semicore potentials, which we tried afterwards, its median miss was 18%. We found none at In or H, or in a film.", "series": "Quadrupole couplings: oxygen vacancies in amorphous In–Ga–Zn oxide (In:Ga:Zn = 2:1:1)", "cell": {"name": "cell 2, site 84", "atoms_with_no_defect": "In36 Ga18 Zn18 O99", "side_Å": 13.01, "film's_density_g/cm³": 6.1}, "charge": "+2", "metals_about_the_vacant_site_in_the_perfect_film": "In2GaZn", "atoms_within_4_Å_of_the_defect_or_described_below,_by_their_numbers_in_this_cell,_xyz_in_Å": "the vacant site: 0.00 0.00 0.00; O 83: -1.18 1.22 -1.10; Zn 65: 2.02 -0.83 0.43; Ga 37: -0.49 0.03 -2.31; In 21: -1.06 -2.19 0.06; O 107: -0.11 -1.71 -1.73; O 152: 0.67 -1.96 1.29; In 2: -0.67 2.41 0.70; O 94: 2.57 0.72 -0.70; O 161: -2.43 1.53 1.40; O 100: 1.02 0.76 -3.02; O 157: 2.59 0.36 2.01; O 114: -2.97 -1.49 -0.60; O 72: -1.96 -2.05 1.97; O 149: 0.94 3.32 -0.58; Zn 68: 1.90 2.25 -1.90; Zn 55: -0.35 -1.76 3.07; O 79: 2.71 -2.02 -1.23; In 7: -3.38 -0.45 1.36; O 140: 0.68 2.95 2.21; In 0: 1.26 1.27 3.34; Ga 44: -2.20 2.68 -1.84; O 147: -1.86 -0.63 -3.43; O 96: -0.11 -0.07 3.95; Zn 60: -3.43 -0.20 -2.04", "about_this_form": ["The perfect film here is a lower form of the cell, to which the search for this defect led."], "nuclei": [{"nucleus": "¹⁷O of atom 147", "is": "the most changed O within 4 Å", "neighbours_(and_how_many_O_each_metal_has)": "Ga at 1.89 Å (4 O), In at 2.11 Å (6 O), Zn at 2.14 Å (4 O), In at 2.25 Å (6 O)", "from_the_defect_Å": 3.95, "in_the_perfect_film": "Ga at 2.06 Å (5 O), Zn at 2.09 Å (5 O), In at 2.11 Å (6 O), In at 2.23 Å (6 O)", "moved_from_there_Å": 0.09, "in_the_perfect_film_in_r²SCAN": {"C_Q_MHz": 1.57, "η": 0.99}, "C_Q_MHz": {"r²SCAN": -2.56, "LAK": -2.52, "HSE06": -2.58}, "η": {"r²SCAN": 0.68, "LAK": 0.61, "HSE06": 0.79}}, {"nucleus": "⁶⁷Zn of atom 65", "is": "the most changed metal within 4 Å", "neighbours": "O at 1.96, 2.00, 2.07, 2.14 and 2.15 Å; nearest metal In at 2.96 Å", "from_the_defect_Å": 2.23, "in_the_perfect_film": "O at 1.98, 2.03, 2.11, 2.12 and 2.18 Å; nearest metal In at 3.06 Å", "moved_from_there_Å": 0.24, "in_the_perfect_film_in_r²SCAN": {"C_Q_MHz": 6.9, "η": 0.43}, "C_Q_MHz": {"r²SCAN": 20.1, "LAK": 20.6, "HSE06": 20.3}, "η": {"r²SCAN": 0.81, "LAK": 0.8, "HSE06": 0.88}}], "other_atoms_within_4_Å": {"columns": "the atom (and its neighbours), its distance from the defect in Å, C_Q in MHz in the perfect film in r²SCAN, the same here in r²SCAN, LAK and HSE06, and η here in r²SCAN", "rows": ["O 83 (InGa2, was InGa2Zn) 2.02 -3.21 5.01 4.78 5.20 0.50", "Ga 37 (4 O, was 5 O) 2.36 12.2 19.0 18.9 19.6 0.24", "In 21 (5 O, was 6 O) 2.43 103 156 154 164 0.71", "O 107 (In3Ga) 2.43 2.75 4.34 4.12 4.51 0.45", "O 152 (In2Zn2) 2.44 2.24 2.26 2.12 2.37 0.73", "In 2 (5 O, was 6 O) 2.60 73 287 282 303 0.32", "O 94 (In2Zn2) 2.76 -2.35 1.71 1.56 1.80 0.50", "O 161 (In2Ga) 3.19 4.61 5.19 4.86 5.45 0.42", "O 100 (In2GaZn) 3.28 4.22 4.21 3.95 4.37 0.43", "O 157 (In3Zn) 3.30 -2.05 -2.23 -2.05 -2.41 0.74", "O 114 (In2GaZn) 3.38 -2.77 -2.36 -2.28 -2.47 0.52", "O 72 (In3Zn) 3.45 2.35 2.04 2.07 2.04 0.14", "O 149 (In3Zn) 3.50 1.74 1.49 1.53 1.48 0.97", "Zn 68 (4 O) 3.50 18.3 19.9 20.4 20.3 0.37", "Zn 55 (4 O) 3.56 -16.9 -19.3 -19.6 -20.0 0.56", "O 79 (In2GaZn) 3.60 -1.91 -2.16 -2.00 -2.29 0.94", "In 7 (6 O) 3.68 192 175 172 186 0.76", "O 140 (In3Zn) 3.75 3.08 3.24 2.96 3.48 0.51", "In 0 (4 O) 3.79 -232 -257 -254 -278 0.12", "Ga 44 (5 O) 3.92 -17.8 11.5 11.4 11.9 0.17", "O 96 (InZn2) 3.96 4.60 4.60 4.18 4.86 0.95", "Zn 60 (4 O, was 5 O) 4.00 18.6 -26.2 -26.6 -27.3 0.95"]}, "run_times": ["r²SCAN ground state, with core levels and field gradients, in VASP, 2 runs (170 to 171 atoms): 578 to 908 s each on 16 vCPUs (AMD EPYC).", "LAK ground state, with core levels and field gradients, in VASP (170 atoms): 659 s on 16 vCPUs (Intel Xeon).", "HSE06 ground state, with core levels and field gradients, in VASP (170 atoms): 3,351 s on 16 vCPUs (AMD EPYC)."]}